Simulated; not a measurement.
{"material": "amorphous InGaZnO₄", "defect": "In in place of Ga", "method": "These results are calculated by density functional theory, in the hybrid HSE06 unless a key names another functional. The film is modelled by 6 periodic cells, with no surface, which were chosen from 8 for a low energy and a wide gap. First the learned potential PET-MAD-S 1.6 quenched them from the melt at about 60 K/ps, with springs to keep hot anions from pairing. r²SCAN then aged each by keeping whichever of over 100 local disturbances lowered it, and r²SCAN+rVV10 relaxed it to zero stress. Plain r²SCAN then relaxed its atoms once more. Each site is a random Ga atom of a cell. The film only relaxes about the defect, and isn't melted or annealed with it, so an impurity that was there during growth may be bonded otherwise. Our plane-wave PAW DFT code relaxed each charge at fixed volume and spin, first in r²SCAN (500 eV) from distorted starts and from the neighbouring charges' structures, and then in HSE06 (450 eV) from the best of those, at the k-point (¼, ¼, ¼), with Γ too for the band edges. Spin–orbit coupling and zero-point motion are left out. Charged cells have Kumagai and Oba's correction, and vertical levels that of Gake et al., both in our own code, with the film's dielectric constants from perturbation theory in r²SCAN, at Γ in one to three of its cells.", "known_error": "In our tests, mostly on vacancies, H and main-group guests in oxides and nitrides, a site's thermodynamic level in HSE06 moved by 0.05 eV in VASP at the same structures (root mean square), by 0.2 in a cell four times as large, and by 0.2 with 60% more starts, which moved a mean of six sites by 0.1. Most hardly moved, and a few by 1 eV or more. Those starts moved HSE06's vertical levels by 0.4 eV, and formation energies in both HSE06 and r²SCAN by 0.2, apart from two sites in Si₃N₄. Where we compared them, HSE06's gaps of such cells lay from about 1.5 eV under measured ones (SiO₂ and AlN) to about 1 over (Nb₂O₅), so whether a level near an edge is in a real film's gap isn't settled.", "check_against_measurements": "In HSE06, eleven vertical levels in amorphous oxides were 0.9 eV from measured absorption, photoemission and detrapping energies (root mean square), which misses our bar of 0.6, though an absorption also has the attraction that these leave out. The error in a change was 1.2 eV, against 2.1 for predicting none. HSE06's thermodynamic levels in two silicate glasses failed against redox potentials in melts: under 80% of pairs were in order, and changes were worse than predicting none. A melt compensates each charge and these cells don't, and the errors follow the defect's charge, by about 1 eV for each unit.", "definitions": "A level is the Fermi level at which two relaxed charges are equal in energy, whatever barrier lies between them. A vertical level keeps the atoms of its first charge, and has no attraction between electron and hole. Each method's edges are its own highest filled and lowest empty levels of the same cell with nothing added. They can be tail states, and they and the film's own traps can lie on the miscoordinated atoms that a fast quench leaves. U is the level at which a charge gains an electron less that at which it loses one. It is given only at sites where every carrier is on or beside the defect, and the spin on the In changes in both steps with no bond between anions made or broken, so its mean needn't be the difference of the mean levels. A carrier counts as spread if under about half of it lies in a sphere of 15 atoms' volume. So small a cell can't hold a shallow, hydrogen-like state. A state with no unpaired electron is spin-restricted. Each method has its own state of each charge, which is the lowest that it found, except that one with a spread carrier has to be 0.7 eV lower to count, and one with a carrier trapped elsewhere 0.5 eV. Charges that weren't tried can be lower, as the film itself can trap further carriers. A bond is any contact within 0.45 Å of the covalent radii's sum that no third atom bridges at over 80°. Formation energies have the Fermi level at the method's own valence edge, and exchange atoms with tetragonal In and α-Ga. They leave out what the glass itself gained, where undoing the defect shows a gain. If the In held all the change, its formal valence would be the charge plus 3. An atom's spin or share is that in its Voronoi cell.", "charges_tried": ["+1", "0", "−1", "−2"], "site": "6 of 6", "place_angstrom": [7.01, 8.14, 6.9], "bonds_of_the_Ga_that_was_there_in_r2scan": "O at 1.80, O at 1.87, O at 1.88, O at 1.97, O at 2.15 Å", "the_host_cells_atoms_by_number_of_bonds_in_r2scan": {"Ga": {"4": 10, "5": 4, "6": 1}, "In": {"5": 8, "6": 7}, "O": {"3": 29, "4": 31}, "Zn": {"3": 1, "4": 10, "5": 4}}, "structure_before_relaxing_made_from_the_r2scan_host": {"lattice_angstrom": [[10.852, 0.009, 0.116], [0.005, 11.096, 0.023], [0.115, 0.02, 10.898]], "positions_angstrom": {"Ga1": [1.98, 8.16, 0.97], "Ga2": [5.51, 4.21, 3.62], "Ga3": [10.78, 1.68, 2.45], "Ga4": [3.16, 4.22, 8.77], "Ga5": [2.85, 0.72, 4.8], "Ga6": [9.15, 3.21, 10.74], "Ga7": [-0.01, 5.17, 2.72], "Ga8": [3.76, 7.09, 9.47], "Ga9": [5.55, 5.18, 7.57], "Ga10": [4.86, 7.73, 2.02], "Ga11": [4.9, 6.99, 5.09], "Ga12": [1.64, 10.48, 9.37], "Ga13": [3.97, 1.52, 7.95], "Ga14": [0.06, 2.41, 5.04], "In15": [0.74, 5.44, 10.12], "In16": [9.33, 0.13, 10.84], "In17": [3.83, 9.48, 6.91], "In18": [6.89, 8.58, 10.39], "In19": [1.81, 6.89, 6.87], "In20": [9.7, 8.4, 8.48], "In21": [9.42, 7.43, 0.89], "In22": [0.25, 2.29, 8.01], "In23": [10.63, 9.72, 3.07], "In24": [7.03, 9.74, 2.78], "In25": [8.84, 0.07, 5.67], "In26": [7.78, 1.88, 2.81], "In27": [2.65, 11.22, 1.82], "In28": [6.36, 1.34, 10.68], "In29": [6.59, 5.05, 0.94], "O30": [7.24, 0.03, 4.24], "O31": [2.4, 2.44, 8.46], "O32": [6.36, 2.83, 1.26], "O33": [9.89, 6.07, 4.13], "O34": [5.69, 9.21, 1.35], "O35": [6.45, 10.56, 9.72], "O36": [4.61, 5.48, 9.2], "O37": [4.25, 0.77, 0.54], "O38": [7.52, 0.29, 1.38], "O39": [4.84, 8.38, 10.06], "O40": [3.23, 7.75, 5.34], "O41": [2.32, 6.85, 10.66], "O42": [8.4, 1.73, 9.76], "O43": [2.53, 4.11, 10.57], "O44": [-0.14, 0.96, 6.41], "O45": [4.26, 1.05, 6.19], "O46": [8.71, 8.5, 2.8], "O47": [10.74, 3.49, 9.83], "O48": [7.59, 7.55, 8.59], "O49": [2.96, 8.03, 8.11], "O50": [9.97, 6.67, 9.68], "O51": [7.92, 4.44, 10.33], "O52": [2.38, 10.36, 5.8], "O53": [7.41, 1.24, 6.77], "O54": [4.79, 6.08, 1.21], "O55": [9.07, 9.21, 10.45], "O56": [1.63, 5.49, 5.31], "O57": [1.62, 2.02, 1.53], "O58": [10.26, 9.62, 5.09], "O59": [10.41, 0.04, 1.59], "O60": [4.02, 0.57, 3.37], "O61": [1.85, 5.41, 2.53], "O62": [0.33, 8.14, 1.71], "O63": [2.05, 2.44, 4.96], "O64": [2.31, 9.88, 11.06], "O65": [9.35, 2.55, 1.52], "O66": [4.03, 3.65, 2.54], "O67": [5.84, 9.59, 6.77], "O68": [3.09, 8.12, 2.42], "O69": [3.36, 10.88, 8.65], "O70": [6.24, 2.58, 4.07], "O71": [5.53, 6.85, 6.8], "O72": [7.85, 7.39, 5.49], "O73": [10.42, 3.55, 6.54], "O74": [10.58, 7.14, 6.85], "O75": [5.79, 7.75, 3.66], "O76": [4.19, 3.95, 7.16], "O77": [1.3, 11.23, 3.43], "O78": [8.48, 9.68, 7.24], "O79": [10.24, 5.44, 1.14], "O80": [9.61, 1.44, 4.08], "O81": [7.25, 4.56, 7.67], "O82": [7.41, 6.98, 0.69], "O83": [0.5, 0.83, 9.68], "O84": [4.46, 5.23, 4.71], "O85": [0.61, 9.52, 8.22], "O86": [7.01, 5.08, 3.0], "O87": [1.76, 5.32, 8.25], "O88": [5.48, 2.07, 8.86], "O89": [0.21, 3.41, 3.37], "Zn90": [6.93, 10.81, 7.91], "Zn91": [4.45, 10.25, 10.31], "Zn92": [3.23, 5.01, 1.14], "Zn93": [7.74, 6.73, 3.68], "Zn94": [10.51, 5.32, 5.87], "Zn95": [1.59, 2.38, 10.54], "Zn96": [7.19, 2.69, 8.01], "Zn97": [9.67, 7.8, 5.23], "Zn98": [2.2, 3.36, 3.05], "Zn99": [2.99, 4.13, 5.66], "Zn100": [5.96, 1.13, 5.34], "Zn101": [0.63, 10.22, 6.4], "Zn102": [4.82, 1.91, 2.2], "Zn103": [8.26, 5.74, 8.96], "Zn104": [2.43, 6.71, 3.83], "In105": [7.01, 8.14, 6.9]}}, "gap_in_hse06_ev": 2.77, "gap_in_r2scan_ev": 1.54, "levels": [{"charges": "+1/0", "above_valence_edge_in_hse06_ev": 0.22, "below_conduction_edge_in_hse06_ev": 2.55, "above_valence_edge_in_r2scan_ev": -0.13, "notes_on_hse06": ["Here the spin changes on the atoms beside the In, and hardly on the In itself."]}, {"charges": "0/−1", "above_valence_edge_in_hse06_ev": null, "below_conduction_edge_in_hse06_ev": null, "notes_on_hse06": ["Here there is no value, as a carrier is spread over the cell at charge −1."]}, {"charges": "−1/−2", "above_valence_edge_in_hse06_ev": null, "below_conduction_edge_in_hse06_ev": null, "notes_on_hse06": ["Here there is no value, as a carrier is spread over the cell at charge −1 and −2."]}], "vertical_levels": [{"from_charge": "+1", "to_charge": "0", "above_valence_edge_in_hse06_ev": 1.46, "below_conduction_edge_in_hse06_ev": 1.31}], "states_in_hse06": [{"charge": "+1", "unpaired_electrons": 1, "carriers": "on or beside the defect", "lowest_of_the_charges_tried_at_fermi_levels": "below 0.22 eV", "formation_energy_in_r2scan_ev": 1.5, "correction_included_in_hse06_ev": 0.25, "bonds_of_the_added_In": "O at 2.03, O at 2.06, O at 2.09, O at 2.13, O at 2.18 Å", "atoms_with_most_spin": [{"atom": "O72", "spin": 0.84, "from_the_added_atom_angstrom": 2.1, "bonds": "Zn at 1.95, Zn at 2.08, In at 2.13 Å"}, {"atom": "O46", "spin": 0.11, "from_the_added_atom_angstrom": 4.3, "bonds": "Zn at 2.04, In at 2.10, In at 2.41, In at 2.42 Å"}], "other_minima": [{"uncorrected_energy_over_this_in_hse06_ev": -0.37, "unpaired_electrons": 1, "carriers": "some trapped elsewhere in the film"}, {"uncorrected_energy_over_this_in_hse06_ev": 0.21, "unpaired_electrons": 1, "carriers": "some trapped elsewhere in the film"}], "unpaired_electrons_tried_in_either_method": [1], "starts": {"HSE06": 3, "r²SCAN": 17}, "largest_force_ev_per_angstrom": 0.029, "relaxed_positions_of_atoms_that_moved_over_0.15_angstrom": {"Ga1": [1.91, 8.29, 0.86], "Ga7": [0.0, 5.04, 2.65], "Ga10": [4.72, 7.89, 2.02], "Ga11": [4.59, 6.83, 5.03], "Ga13": [3.97, 1.68, 7.93], "In17": [3.78, 9.64, 7.02], "In24": [7.15, 9.91, 2.72], "In27": [2.78, 11.02, 1.86], "O33": [10.48, 6.14, 4.2], "O40": [2.92, 7.56, 5.19], "O56": [1.68, 5.22, 5.64], "O64": [2.18, 9.98, 10.94], "O67": [5.74, 9.83, 6.75], "O68": [3.1, 8.74, 2.17], "O71": [5.42, 6.79, 6.68], "O72": [7.88, 7.26, 5.18], "O73": [10.29, 3.46, 6.55], "O75": [5.54, 7.65, 3.7], "O76": [4.19, 3.83, 7.33], "O82": [7.42, 6.98, 0.87], "O84": [4.52, 4.99, 4.89], "Zn93": [7.36, 6.91, 3.21], "Zn94": [10.57, 5.23, 6.01], "Zn97": [9.77, 7.71, 5.09], "Zn99": [3.05, 3.9, 5.75], "Zn104": [1.9, 6.39, 4.06]}}, {"charge": "0", "unpaired_electrons": 0, "lowest_of_the_charges_tried_at_fermi_levels": "above 0.22 eV", "formation_energy_in_r2scan_ev": 1.37, "bonds_of_the_added_In": "O at 2.00, O at 2.05, O at 2.08, O at 2.13, O at 2.25 Å", "unpaired_electrons_tried_in_either_method": [0], "starts": {"HSE06": 2, "r²SCAN": 8}, "largest_force_ev_per_angstrom": 0.019, "relaxed_positions_of_atoms_that_moved_over_0.15_angstrom": {"Ga1": [1.94, 8.28, 0.85], "Ga10": [4.76, 7.87, 2.05], "Ga11": [4.56, 6.82, 5.05], "Ga13": [3.98, 1.67, 7.93], "In17": [3.81, 9.61, 7.03], "In24": [7.19, 9.86, 2.68], "In27": [2.79, 11.0, 1.88], "O33": [10.54, 6.19, 4.19], "O34": [5.84, 9.18, 1.39], "O40": [2.89, 7.56, 5.19], "O56": [1.67, 5.2, 5.65], "O59": [10.29, -0.03, 1.65], "O64": [2.2, 9.98, 10.94], "O67": [5.77, 9.79, 6.71], "O68": [3.13, 8.73, 2.16], "O71": [5.3, 6.82, 6.75], "O72": [7.95, 7.07, 5.36], "O75": [5.53, 7.66, 3.74], "O76": [4.18, 3.82, 7.34], "O84": [4.55, 4.98, 4.9], "O87": [1.77, 5.4, 8.39], "Zn93": [7.41, 6.87, 3.55], "Zn94": [10.53, 5.26, 6.01], "Zn99": [3.06, 3.9, 5.74], "Zn104": [1.84, 6.41, 4.07], "In105": [6.98, 8.14, 6.75]}}, {"charge": "−1", "unpaired_electrons": 1, "carriers": "some spread over the cell", "bonds_of_the_added_In": "O at 2.00, O at 2.06, O at 2.08, O at 2.13, O at 2.25 Å", "atoms_with_most_spin": [{"atom": "In22", "spin": 0.03, "from_the_added_atom_angstrom": 6.8, "bonds": "O at 2.12, O at 2.12, O at 2.13, O at 2.19, O at 2.22 Å"}], "unpaired_electrons_tried_in_either_method": [1], "starts": {"HSE06": 2, "r²SCAN": 12}, "largest_force_ev_per_angstrom": 0.013, "relaxed_positions_of_atoms_that_moved_over_0.15_angstrom": {"Ga1": [1.94, 8.28, 0.85], "Ga10": [4.76, 7.88, 2.05], "Ga11": [4.55, 6.83, 5.06], "Ga13": [3.98, 1.68, 7.93], "In17": [3.81, 9.61, 7.03], "In24": [7.21, 9.86, 2.68], "In27": [2.79, 11.0, 1.88], "O33": [10.53, 6.19, 4.18], "O34": [5.84, 9.19, 1.4], "O40": [2.89, 7.57, 5.19], "O56": [1.65, 5.21, 5.65], "O59": [10.3, -0.04, 1.65], "O64": [2.2, 9.97, 10.93], "O67": [5.76, 9.78, 6.7], "O68": [3.12, 8.74, 2.17], "O71": [5.3, 6.81, 6.75], "O72": [7.95, 7.05, 5.36], "O73": [10.28, 3.48, 6.54], "O75": [5.53, 7.67, 3.75], "O76": [4.18, 3.83, 7.33], "O84": [4.53, 4.99, 4.89], "O87": [1.78, 5.4, 8.4], "Zn93": [7.41, 6.87, 3.54], "Zn99": [3.05, 3.92, 5.75], "Zn104": [1.82, 6.43, 4.07], "In105": [6.98, 8.13, 6.74]}}, {"charge": "−2", "unpaired_electrons": 0, "carriers": "some spread over the cell", "bonds_of_the_added_In": "O at 2.00, O at 2.06, O at 2.08, O at 2.13, O at 2.25 Å", "other_minima": [{"uncorrected_energy_over_this_in_hse06_ev": 0.74, "unpaired_electrons": 2}], "unpaired_electrons_tried_in_either_method": [0, 2], "starts": {"HSE06": 2, "r²SCAN": 20}, "largest_force_ev_per_angstrom": 0.009, "relaxed_positions_of_atoms_that_moved_over_0.15_angstrom": {"Ga1": [1.94, 8.28, 0.85], "Ga10": [4.76, 7.89, 2.06], "Ga11": [4.55, 6.83, 5.06], "Ga13": [3.98, 1.67, 7.93], "In17": [3.81, 9.6, 7.02], "In24": [7.23, 9.86, 2.67], "In27": [2.79, 11.0, 1.88], "O33": [10.52, 6.19, 4.18], "O34": [5.83, 9.2, 1.4], "O40": [2.88, 7.58, 5.2], "O54": [4.74, 6.22, 1.26], "O56": [1.64, 5.22, 5.65], "O59": [10.3, -0.05, 1.65], "O64": [2.21, 9.97, 10.93], "O67": [5.76, 9.78, 6.69], "O68": [3.11, 8.74, 2.18], "O71": [5.3, 6.8, 6.75], "O72": [7.94, 7.03, 5.37], "O73": [10.27, 3.48, 6.54], "O75": [5.53, 7.67, 3.76], "O76": [4.18, 3.84, 7.32], "O84": [4.51, 5.0, 4.87], "O87": [1.79, 5.41, 8.4], "Zn93": [7.41, 6.87, 3.54], "Zn99": [3.04, 3.93, 5.75], "Zn104": [1.8, 6.45, 4.07], "In105": [6.98, 8.12, 6.74]}}]}